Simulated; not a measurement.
{"material": "amorphous SiO₂/largely crystalline HfO₂ with an oxide layer of 50% Tl and 50% Y", "family": "dipole layers between amorphous silica and largely crystalline hafnia", "design": {"dopant": "Y", "codopant": "Tl", "share": 50}, "added_cations_1e14_per_cm2": {"Tl": 3.63, "Y": 3.63}, "method": "Learned potentials made this structure. NEP89 quenched the two films, and PET-MAD relaxed them, and then, with every mass set to 25 u, melted the middle of the stack at 5000 K, held it at 3200 K for 4.5 ps, cooled it to 1400 K in 9 ps and then to 100 K, and relaxed it. r²SCAN at 500 eV (PAW, Γ point, dipole correction) then relaxed it for up to 12 steps, towards 0.12 eV/Å. Atoms tagged 0 stayed where the potentials put them, and those tagged 2 moved as one body. The undoped stacks' and crystalline oxides' values were calculated beforehand in the DFT code, with the same PAW files. A threshold shift is the vacuum step of a blank, which is the same stack with a layer of HfO₂, less this stack's.", "check_against_measurements": "This method missed its check: for six elements, differences between mean shifts were 0.32 V off, where 0.25 was allowed and predicting no change gives 0.44. That supports a large change's direction, and not its size. The other quantities are unchecked. No measured shift was compared for Tl. Measured with Y alone, in other stacks: −0.14 V for 0.1 nm of its oxide, and −0.22 V for 0.7 nm (Zheng et al., IEEE Transactions on Electron Devices, 2022).", "limits": "There is no silicon channel, gate metal or fixed charge, and the layer was put at the interface by hand. The potentials have no explicit long-range electrostatics. PET-MAD's energies favour large dipoles more than r²SCAN's do, so it probably exaggerates differences between layers. The slab's free faces can set its gap. The melt's height is fixed by an assumed volume for each oxide, which the added thickness mostly repeats.", "note": "This is one small glass. Its step scatters from glass to glass by 0.6 to 1.2 V, depending on the layer, so only the mean of many is a prediction. A state's shares are as the DFT code divides it among the atoms, and another division would give other shares.", "zero_of_the_shifts": "The blank only adds HfO₂ to HfO₂, which should shift nothing, yet its vacuum step lies 0.26 ± 0.05 V from that of the stack with no layer, for an unknown cause. So the zero of these shifts is unsure by about that much, and those from the blank were mostly more negative than the measured ones.", "threshold_shift_of_all_cells_V": {"mean": -0.823, "standard_error": 0.08, "cells": 124, "mean_from_the_stack_with_no_layer": -0.56}, "r2SCAN": {"vacuum_step_hafnia_less_silica_eV": -0.925, "slab_gap_eV": 3.764, "highest_filled_state_shares": {"O": 0.56, "Si": 0.0, "Hf": 0.04, "Tl": 0.4, "Y": 0.0}, "lowest_empty_state_shares": {"O": 0.39, "Si": 0.0, "Hf": 0.6, "Tl": 0.01, "Y": 0.0}, "threshold_shift_V": -0.351, "largest_force_left_eV_per_angstrom": 0.268, "dopants": {"Tl": {"effective_coordination_number": 4.15, "oxygen_bond_angstrom": 2.679, "share_of_its_oxygens_on_Si": 0.47, "share_of_its_oxygens_on_Hf": 0.65}, "Y": {"effective_coordination_number": 5.44, "oxygen_bond_angstrom": 2.298, "share_of_its_oxygens_on_Si": 0.45, "share_of_its_oxygens_on_Hf": 0.7}}, "Si_O_Si_bridges": 43, "oxygens_on_one_Si": 10, "O_O_bonds": 0}, "structure_from_the_learned_potentials": {"cell_angstrom": [10.5, 10.5, 29.0], "elements": "O O O O O O Si O Si Si Si O O O O O Si Si Si O O O O O O Si Si Si O O O Si O O O O Si O O O O Si O O O O Si Si O O Si Si O O Si O O O O O Si Si Si Si O O O Si O O O Si O O Hf O O Hf Hf Hf O O O Hf O O O O Hf O O O Hf O O Hf O O O O Hf O Hf O O Hf O O O O O O Hf Hf Hf O Hf Hf O O O Hf Hf O Hf O O O Hf O Hf O O O O O O O O Hf Hf O O Hf O O O O O Tl Y O Tl Tl O Y Tl Y Y O", "tags": "0100011001001011101011011001110111101000011011110111000011000001101010102222111211211221221221212221112212222111221111111222111212112121212222111111111111111111", "positions_angstrom": [[2.609, 7.785, 8.137], [7.865, 3.286, 11.986], [5.663, 5.964, 8.354], [4.306, 8.141, 6.188], [8.296, 1.01, 6.025], [8.663, 8.4, 11.484], [1.379, 3.153, 15.697], [8.242, 5.737, 7.349], [5.286, 4.387, 8.287], [9.099, 4.294, 11.622], [10.488, 8.053, 6.302], [6.395, 3.799, 7.278], [3.466, 3.595, 12.086], [2.153, 3.563, 5.568], [4.893, 3.906, 9.807], [1.329, 9.807, 9.219], [3.506, 4.282, 10.648], [8.825, 5.439, 5.862], [1.302, 8.204, 8.959], [3.838, 4.085, 7.625], [5.375, 0.561, 10.523], [10.221, 4.265, 12.768], [0.274, 1.742, 5.858], [6.108, 4.305, 13.873], [6.218, 7.484, 11.575], [6.728, 1.001, 6.355], [0.624, 3.317, 6.103], [5.056, 8.062, 12.596], [7.825, 6.949, 9.546], [9.761, 0.107, 10.602], [6.477, 1.127, 7.983], [5.996, 0.046, 9.109], [1.794, 4.124, 14.434], [7.38, 9.782, 9.569], [7.807, 2.287, 14.462], [6.797, 8.0, 7.373], [0.702, 3.492, 9.293], [1.538, 8.068, 5.784], [9.853, 0.628, 8.053], [2.889, 5.972, 6.113], [6.051, 10.086, 5.931], [2.5, 6.999, 11.507], [0.924, 1.903, 9.635], [4.785, 4.361, 5.209], [5.378, 9.669, 12.869], [2.08, 4.131, 9.841], [5.97, 0.468, 12.061], [0.237, 0.476, 9.371], [9.567, 6.902, 5.564], [9.875, 3.981, 10.16], [8.357, 9.876, 10.872], [7.729, 7.107, 11.127], [9.976, 4.324, 5.533], [4.895, 9.647, 8.253], [7.15, 6.618, 8.166], [6.222, 2.207, 5.372], [1.762, 6.386, 12.811], [1.388, 7.471, 10.404], [7.487, 4.775, 5.099], [0.604, 3.731, 7.657], [3.409, 4.463, 6.091], [5.507, 8.925, 6.935], [6.265, 3.812, 5.658], [6.914, 2.975, 13.321], [3.555, 8.172, 11.933], [0.049, 7.833, 7.954], [7.578, 0.225, 11.992], [2.859, 7.511, 6.553], [8.399, 5.772, 11.688], [9.984, 9.557, 5.953], [5.772, 1.85, 12.854], [9.77, 0.587, 6.446], [8.926, 3.649, 21.887], [1.933, 8.9, 21.893], [7.176, 10.314, 22.372], [3.676, 1.254, 23.901], [9.264, 3.082, 18.572], [3.595, 9.248, 18.585], [2.073, 1.492, 19.779], [5.428, 2.401, 23.475], [9.198, 8.591, 18.849], [4.012, 2.396, 19.324], [3.681, 8.945, 23.852], [8.756, 7.042, 19.948], [5.474, 10.28, 18.311], [1.929, 6.178, 22.084], [7.179, 6.505, 23.896], [0.149, 0.749, 20.187], [7.177, 5.064, 22.37], [1.928, 3.65, 21.889], [1.966, 5.683, 18.103], [5.431, 3.647, 21.888], [3.677, 10.313, 22.375], [7.281, 8.101, 16.482], [8.927, 8.898, 21.89], [2.836, 7.062, 16.643], [0.179, 6.505, 23.898], [5.426, 0.927, 22.086], [7.178, 1.255, 23.896], [8.44, 0.593, 17.761], [0.181, 4.625, 18.403], [0.198, 5.899, 20.211], [8.927, 2.402, 23.472], [3.679, 3.696, 23.846], [3.588, 5.339, 20.204], [1.93, 7.649, 23.476], [1.928, 0.928, 22.086], [0.177, 1.256, 23.899], [3.68, 6.503, 23.897], [3.685, 0.086, 20.319], [3.761, 7.904, 20.267], [1.841, 8.127, 18.501], [0.178, 10.315, 22.374], [3.678, 5.064, 22.37], [7.411, 9.217, 18.079], [3.923, 5.523, 15.96], [5.463, 1.144, 19.83], [0.366, 5.682, 14.191], [7.528, 4.186, 16.611], [1.241, 6.914, 15.485], [0.2, 4.178, 16.394], [5.429, 7.65, 23.472], [1.928, 2.401, 23.474], [0.177, 8.946, 23.85], [5.289, 6.585, 19.707], [2.246, 0.341, 18.245], [7.294, 0.071, 20.246], [8.928, 0.925, 22.084], [2.128, 6.774, 19.94], [5.426, 8.899, 21.887], [7.402, 4.285, 18.606], [6.882, 7.86, 19.52], [5.429, 6.176, 22.082], [2.731, 2.822, 16.471], [7.175, 8.947, 23.846], [8.909, 5.753, 18.399], [7.178, 3.698, 23.848], [4.496, 7.381, 18.014], [0.175, 3.697, 23.845], [0.178, 5.065, 22.371], [8.928, 7.65, 23.475], [8.929, 6.177, 22.084], [3.277, 9.022, 16.489], [8.798, 1.328, 19.608], [8.962, 6.263, 14.574], [5.564, 5.01, 18.384], [3.564, 5.897, 10.942], [7.213, 5.507, 20.312], [5.082, 7.05, 13.855], [4.209, 0.557, 15.546], [8.927, 2.421, 16.208], [0.432, 1.895, 15.359], [0.563, 9.714, 16.929], [8.864, 8.824, 14.625], [1.45, 3.24, 19.036], [3.914, 5.01, 13.805], [1.336, 2.136, 12.607], [3.572, 4.096, 18.027], [6.971, 5.969, 15.398], [6.952, 2.506, 19.491]]}, "structure_after_r2SCAN": {"cell_angstrom": [10.5, 10.5, 29.0], "elements": "O O O O O O Si O Si Si Si O O O O O Si Si Si O O O O O O Si Si Si O O O Si O O O O Si O O O O Si O O O O Si Si O O Si Si O O Si O O O O O Si Si Si Si O O O Si O O O Si O O Hf O O Hf Hf Hf O O O Hf O O O O Hf O O O Hf O O Hf O O O O Hf O Hf O O Hf O O O O O O Hf Hf Hf O Hf Hf O O O Hf Hf O Hf O O O Hf O Hf O O O O O O O O Hf Hf O O Hf O O O O O Tl Y O Tl Tl O Y Tl Y Y O", "tags": "0100011001001011101011011001110111101000011011110111000011000001101010102222111211211221221221212221112212222111221111111222111212112121212222111111111111111111", "positions_angstrom": [[2.609, 7.785, 8.137], [8.203, 3.179, 11.9], [5.663, 5.964, 8.354], [4.306, 8.141, 6.188], [8.296, 1.01, 6.025], [8.718, 8.336, 11.404], [2.079, 3.178, 15.376], [8.242, 5.737, 7.349], [5.286, 4.387, 8.287], [9.358, 4.314, 11.666], [10.488, 8.053, 6.302], [6.395, 3.799, 7.278], [3.734, 3.313, 12.001], [2.153, 3.563, 5.568], [4.974, 3.913, 9.801], [1.326, 9.788, 9.233], [3.587, 4.16, 10.672], [8.825, 5.439, 5.862], [1.304, 8.191, 8.95], [3.838, 4.085, 7.625], [5.423, 0.591, 10.52], [10.485, 4.252, 12.805], [0.274, 1.742, 5.858], [6.652, 4.202, 13.853], [6.297, 7.378, 11.868], [6.728, 1.001, 6.355], [0.624, 3.317, 6.103], [4.983, 8.109, 12.602], [7.707, 6.857, 9.62], [9.757, 0.097, 10.581], [6.477, 1.127, 7.983], [6.007, 0.04, 9.105], [2.385, 4.197, 14.138], [7.378, 9.742, 9.544], [8.278, 2.042, 14.307], [6.797, 8.0, 7.373], [0.789, 3.49, 9.28], [1.538, 8.068, 5.784], [9.853, 0.628, 8.053], [2.889, 5.972, 6.113], [6.051, 10.086, 5.931], [2.506, 6.997, 11.49], [0.942, 1.893, 9.601], [4.785, 4.361, 5.209], [5.321, 9.713, 12.84], [2.206, 4.056, 9.813], [6.031, 0.466, 12.05], [0.242, 0.47, 9.364], [9.567, 6.902, 5.564], [10.05, 4.087, 10.163], [8.38, 9.814, 10.832], [7.764, 7.028, 11.206], [9.976, 4.324, 5.533], [4.895, 9.647, 8.253], [7.15, 6.618, 8.166], [6.222, 2.207, 5.372], [1.587, 6.692, 12.752], [1.43, 7.36, 10.316], [7.487, 4.775, 5.099], [0.604, 3.731, 7.657], [3.409, 4.463, 6.091], [5.507, 8.925, 6.935], [6.265, 3.812, 5.658], [7.35, 2.834, 13.271], [3.63, 8.174, 11.682], [0.049, 7.833, 7.954], [7.603, 0.099, 11.988], [2.859, 7.511, 6.553], [8.528, 5.736, 11.756], [9.984, 9.557, 5.953], [6.037, 1.864, 12.853], [9.77, 0.587, 6.446], [9.828, 3.659, 21.549], [2.835, 8.91, 21.556], [8.078, 10.323, 22.034], [4.578, 1.264, 23.563], [10.181, 3.03, 18.365], [4.404, 9.213, 18.226], [2.973, 1.465, 19.411], [6.33, 2.411, 23.137], [10.054, 8.536, 18.494], [4.959, 2.354, 18.879], [4.583, 8.955, 23.514], [9.643, 7.003, 19.597], [6.329, 10.238, 17.998], [2.831, 6.188, 21.746], [8.081, 6.514, 23.559], [1.07, 0.699, 19.863], [8.079, 5.073, 22.033], [2.83, 3.66, 21.552], [2.843, 5.669, 17.741], [6.333, 3.657, 21.55], [4.579, 10.323, 22.038], [7.892, 8.044, 16.308], [9.83, 8.908, 21.553], [3.794, 7.073, 16.052], [1.081, 6.514, 23.561], [6.328, 0.936, 21.749], [8.08, 1.265, 23.559], [9.281, 0.562, 17.467], [1.084, 4.602, 18.097], [1.097, 5.872, 19.871], [9.829, 2.411, 23.134], [4.581, 3.706, 23.508], [4.529, 5.3, 19.839], [2.832, 7.659, 23.139], [2.83, 0.938, 21.748], [1.079, 1.266, 23.561], [4.582, 6.512, 23.559], [4.556, 0.078, 19.979], [4.662, 7.889, 19.915], [2.654, 8.165, 18.235], [1.08, 10.324, 22.037], [4.58, 5.073, 22.033], [8.228, 9.204, 17.817], [4.918, 5.384, 15.701], [6.339, 1.093, 19.512], [0.769, 5.664, 14.24], [8.331, 3.907, 16.44], [1.928, 6.823, 15.423], [0.881, 4.14, 16.105], [6.331, 7.66, 23.135], [2.83, 2.41, 23.137], [1.079, 8.956, 23.512], [6.167, 6.575, 19.356], [3.132, 0.353, 17.864], [8.176, 0.001, 19.908], [9.83, 0.935, 21.746], [3.026, 6.744, 19.549], [6.328, 8.908, 21.55], [8.338, 4.17, 18.414], [7.754, 7.832, 19.241], [6.331, 6.185, 21.744], [3.468, 2.924, 16.105], [8.077, 8.956, 23.509], [9.769, 5.68, 18.082], [8.08, 3.707, 23.511], [5.247, 7.283, 17.651], [1.077, 3.707, 23.508], [1.08, 5.075, 22.034], [9.831, 7.66, 23.138], [9.831, 6.187, 21.747], [4.134, 9.038, 16.146], [9.706, 1.267, 19.322], [9.417, 6.206, 14.671], [6.582, 5.091, 17.919], [3.551, 5.73, 11.22], [8.076, 5.477, 19.996], [4.68, 7.174, 13.891], [5.018, 0.765, 15.557], [9.636, 2.238, 15.899], [1.184, 1.877, 15.04], [1.351, 9.522, 16.565], [9.368, 8.64, 14.389], [2.375, 3.227, 18.699], [4.501, 4.785, 13.594], [1.566, 1.913, 12.472], [4.463, 4.124, 17.683], [7.417, 5.739, 15.646], [7.868, 2.445, 19.333]]}, "run_times": ["melt and quench of 2 cells with the learned potential PET-MAD, 64 runs (160 atoms): 2,143 to 5,660 s each on 4 vCPUs (AMD EPYC, Intel Xeon).", "r²SCAN relaxation, 124 runs (160 atoms): 97 to 1,588 s each on 16 vCPUs (AMD EPYC, Intel Xeon).", "HSE06 single point, 4 runs (160 atoms): 531 to 1,010 s each on 16 vCPUs (AMD EPYC, Intel Xeon)."]}